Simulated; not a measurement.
{"formula": "Mg2MnF6", "space_group": "P-31m", "property": "refractive index and optical absorption", "method": {"name": "r²SCAN+U by independent particles, moved to HSE06's gap, without excitons, local fields, phonons or spin–orbit coupling", "program": "dft", "known_error": "We have no test on magnets, and in our tests on 54 other crystals with direct gaps over 1.2 eV, it missed the refractive index measured below the gap by 3% on average."}, "notes": ["In a magnet one shift for all transitions is crude, and those within an ion's own shell, which colour many such crystals, are missing.", "The onsets share the error of HSE06's gap. We have no test on such salts of divalent manganese, and in our tests on ten ionic halides without moments, to which it gave 4 to 6 eV, HSE06 was 1.1 to 2.6 eV narrower than the measured band gap.", "The remaining notes are on the crystal's structure and ground state.", "In our tests on five chlorides and bromides, the gap in r²SCAN with a U was up to 1.5 eV too narrow. We have tested no fluoride, whose gap may be several eV too narrow.", "r²SCAN+U can choose the wrong magnetic order, or give one to a crystal that really has none."], "caution": "The crystal's structure or ground state is in some doubt; see the notes after the results.", "values": {"refractive_index_at_long_wavelengths": 1.42, "electronic_permittivity": 2.02, "refractive_index_at_589_nm": 1.43, "refractive_index_at_589_nm_by_polarisation": {"across c": 1.43, "along c": 1.42}, "birefringence_at_long_wavelengths": 0.011, "birefringence_at_589_nm": 0.011, "abbe_number": 100, "onset_of_direct_absorption_at_1_per_μm_eV": 7.29, "onset_above_band_gap_eV": 1.11, "onset_of_direct_absorption_at_10_per_μm_eV": 9.3, "direct_absorption_at_589_nm_per_μm": 0, "efficiency_of_an_ideal_solar_cell_0.5_μm_thick_by_direct_absorption_percent": 0.0}, "structure": {"cell": {"a": 5.127, "c": 4.545}, "sites": [["Mg", "2c", "1/3", "2/3", 0], ["Mn", "1b", 0, 0, 0.5], ["F", "6k", 0.3454, 0, 0.2315]], "relaxed_in": "r²SCAN+U (U = 1.7 eV on Mn)", "starting_structure": "a calculated one from the Alexandria database"}, "ground_state": {"method": "r²SCAN+U", "program": "dft", "energy_above_hull_meV_per_atom": 23, "magnetic_order": "antiferromagnetic", "kind_of_order_is_decided_in_this_method": false}, "notes_on_the_results": {"notes": ["Every transition is moved up by 1.14 eV, which makes the least direct gap 6.19 eV, as in HSE06. That is also its band gap.", "The transition across r²SCAN+U's least direct gap is forbidden or nearly so: its Kane energy 2|p|²/m is under 0.01 eV. The first transition at that point whose mean Kane energy is 1 eV or more lies 2.47 eV higher.", "Direct absorption that is under 1 per μm, but can still matter in a thick piece, begins at the least direct gap of 6.19 eV.", "The polarisations' onsets lie close together: their spread, from where one reaches 1 per μm to where all do, is 0.01 eV.", "Up to 13 eV, the mean ε₂, smoothed, has peaks of 0.16 at 8.1 eV and 1.7 at 11.9 eV.", "The remaining notes are on the crystal's structure and ground state.", "The magnetic order is undecided, since the lowest states are too close to rank with confidence.", "The gap depends on the order: in r²SCAN+U and on the same k-points, another state, with a net moment of 5.0 μB per formula unit, has a gap that is 0.42 eV narrower."]}, "run_times": {"this_property": ["HSE06 single point (18 atoms, 32 k-points, spin-polarised): 10 s on 16 vCPUs (AMD EPYC).", "r²SCAN+U single point with independent-particle optics, 2 runs (18 atoms, 256 k-points, spin-polarised): 19 s (1 k-point for the optics, 42 empty bands) and 6.4 min (58 empty bands) on 16 vCPUs (AMD EPYC).", "Together these used 1.8 vCPU-hours."]}}